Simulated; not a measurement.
{"formula": "LiV2O4", "space_group": "R-3m", "property": "magnetic ground state among collinear orders", "method": {"name": "r²SCAN+U (U = 1 eV on V)", "program": "dft", "known_error": "On oxides and halides with a U in our tests, it told rightly whether a magnet has a net moment or is an antiferromagnet in 158 of 184, missed measured ordered moments by 0.3 μB on average, and gave an order to 10 of 11 that really have none. Its competing phases and elements may have used one too. Put on one zero, their energies agreed within 0.13 meV per atom in nine of ten, but about one magnetic run in fifty ended in another state."}, "notes": ["The moments are spins alone, and a site's is that within a sphere whose radius is about 0.4 of its atom's shortest bond.", "A label such as V2 counts that element's sites, in the structure's order.", "The polarisation is averaged over about 0.1 eV.", "With a U, an order of the d orbitals can distort a crystal far more than it really does."], "caution": "Some of these results are doubtful; see the notes after them.", "values": {"magnetic_order": "ferromagnetic", "kind_of_order_is_decided_in_this_method": true, "net_moment_μB_per_formula_unit": 3.0, "magnetisation_T": 0.5, "site_moments_μB": {"V2": 1.2, "V1": 1.19}, "spin_polarisation_at_fermi_level_percent": 100, "whole_band_gap_of_the_insulating_spin_eV": 3.1, "list_of_orders": [{"order": "parallel spins", "energy_meV_per_magnetic_atom": 0}, {"order": "spins opposed in 1/6 of the V1–V2 pairs at 2.90 Å, 1/3 of the V2–V2 pairs at 2.92 Å and 1/3 at 5.01 Å", "energy_meV_per_magnetic_atom": 26}, {"order": "spins opposed in half of the V1–V2 pairs at 2.90 Å, none of the V2–V2 pairs at 2.92 Å and all at 5.01 Å", "energy_meV_per_magnetic_atom": 26}, {"order": "spins opposed in all of the V1–V2 pairs at 2.90 Å, none of the V2–V2 pairs at 2.92 Å and none at 5.01 Å", "energy_meV_per_magnetic_atom": 75}]}, "structure": {"cell": {"a": 5.849, "c": 14.155}, "sites": [["Li", "6c", 0, 0, 0.3753], ["V", "3a", 0, 0, 0], ["V", "9d", 0.5, 0, 0.5], ["O", "6c", 0, 0, 0.2394], ["O", "18h", 0.1523, 0.8477, 0.0872]], "relaxed_in": "r²SCAN+U (U = 1 eV on V)", "starting_structure": "a measured one from the Crystallography Open Database"}, "measured": ["Measurements find no magnetic order, down to 0.03 K, by nuclear magnetic resonance, on a polycrystal (Kaps et al., arXiv:cond-mat/0004493, 2000)."], "ground_state": {"method": "r²SCAN+U", "program": "dft", "energy_above_hull_meV_per_atom": 25}, "notes_on_the_results": {"notes": ["By their coarse meshes of k-points, the list's energies can be several meV off.", "The crystal's structure is within 0.1 Å of space group Fd-3m.", "The crystal's relaxation began in space group Fd-3m with 14 atoms in the primitive cell, and didn't keep that symmetry.", "This is the lowest state found from ten collinear starts. The list's distances and energies, per V, are from rougher runs with fewer k-points, on the structure relaxed from parallel spins. With the two compared states relaxed and with the full k-points, the best other state lies 9.6 meV per V higher. The list leaves out further states, from +58 up.", "The V ions lie on a symmetry axis and, by a rough count from the net moment, may have their d level partly filled, and no run started from a Jahn–Teller distortion that alternates from ion to ion. So r²SCAN+U could have missed a gap that needs such a distortion, or an order of the orbitals or charges.", "The electrons with a U may settle in several states, and this is the lowest that a search found in this cell. The orbitals with a U have less symmetry than the starting structure, and the atoms were free to follow. A run that starts from free atoms' orbitals, with high parallel spins, ends instead in another metallic state. That lies 2 meV per atom above the lowest state that a search of the orbitals finds, with both on a starting guess that a learned potential had relaxed and DFT hadn't.", "It is a half-metal, with its gap in the minority spin.", "The crystal comes out as a metal with its U, which suits insulators: a U favours moments, and an order of charges or orbitals that would open a gap can be missed."]}}